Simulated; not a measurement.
{"formula": "Mg2BiN", "space_group": "R-3m", "property": "electric field gradients and quadrupole couplings", "method": {"name": "r²SCAN", "program": "dft", "known_error": "In our tests on 74 crystals, 83 quadrupole couplings of various elements lay typically 10% from the measured ones, and within 25% four times in five, though small ones can be far off."}, "notes": ["The gradients are for atoms at rest. Vzz is the tensor's principal value of largest size. A coupling is the size of eQVzz/h, for the isotope's tabulated quadrupole moment Q (Stone, IAEA, INDC(NDS)-0833, 2021, and for Bi arXiv:2503.19488). The gradients are calculated with harder PAW data than usual, which can change the gradients at elements other than Bi by about a tenth.", "Spin–orbit coupling is left out, which can move the gradients at and beside Bi. In our tests it moved some heavy elements' by next to nothing, and Bi's in Bi₂Se₃ by over half."], "caution": "Some of these results are doubtful; see the notes after them.", "values": {"sites": {"Mg": {"Vzz_1e21_V_per_m2": 1.78, "asymmetry": 0.0, "isotope": "25Mg", "quadrupole_coupling_size_MHz": 8.55, "highest_NQR_line_MHz": 2.56}, "Bi": {"Vzz_1e21_V_per_m2": -113, "asymmetry": 0.0, "Vzz_axis": "along c", "isotope": "209Bi", "quadrupole_coupling_size_MHz": 1149, "highest_NQR_line_MHz": 192}, "N": {"Vzz_1e21_V_per_m2": 1.69, "asymmetry": 0.0, "isotope": "14N", "quadrupole_coupling_size_MHz": 0.838, "highest_NQR_line_MHz": 0.628}}}, "structure": {"cell": {"a": 3.307, "c": 22.271}, "sites": [["Mg", "6c", 0, 0, 0.2117], ["Bi", "3a", 0, 0, 0], ["N", "3b", 0, 0, 0.5]], "relaxed_in": "r²SCAN", "starting_structure": "a calculated one from the Alexandria database"}, "ground_state": {"method": "r²SCAN", "program": "dft", "energy_above_hull_meV_per_atom": 29, "magnetic_order": "none"}, "notes_on_the_results": {"notes": ["By Löwdin's projections, Bi's p orbital along the axis of Vzz holds 1.72 electrons, and the two across it 1.00 each on average. These counts move charge from anions to cations, so they compare only between sites with like neighbours, and to about 0.03 electron. In our tests such counts followed large changes of a gradient, but not always those of about 10%.", "At Mg and N, a coarser mesh of k-points may change the gradient by up to a quarter, or by 0.04 × 10²¹ V/m² where it is small."]}, "run_times": {"this_property": ["r²SCAN single point with electric field gradients (4 atoms, 15,125 k-points, 800 eV cutoff): 28 s on 16 vCPUs (AMD EPYC).", "r²SCAN single point with electric field gradients (4 atoms, 6,250 k-points, 800 eV cutoff): 49 s on 4 vCPUs (AMD EPYC).", "r²SCAN single point (4 atoms, 3,200 k-points): 21 s on 4 vCPUs (AMD EPYC).", "Together these used 12 vCPU-minutes."]}}